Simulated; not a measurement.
{"formula": "CdZnSeS", "space_group": "P3m1", "property": "band gap", "method": {"name": "HSE06, without phonons or spin–orbit coupling, but for the values that name the coupling", "program": "dft", "known_error": "In our tests on 150 semiconductors to which it gave 1 to 4 eV, HSE06 missed the measured gap by 0.3 eV on average, and was up to about 1 eV too narrow in ionic ones."}, "notes": ["The change that spin–orbit coupling makes to the gap is from HSE06 made self-consistent with it.", "In our tests on 16 gaps under 4 eV, HSE06 with the coupling was 0.2 eV narrower than measured on average, and it can be 1 eV narrower in an ionic crystal."], "values": {"band_gap_eV": 1.66, "gap_type": "direct", "valence_top_at": "Γ", "conduction_bottom_at": "Γ", "least_direct_gap_eV": 1.66, "band_gap_with_spin_orbit_eV": 1.52, "least_direct_gap_with_spin_orbit_eV": 1.52}, "measured": ["Measured on Cd0.5Zn0.5S0.5Se0.5 (wurtzite, P63mc): band gap 2.45 eV (film, 300 K, optical transmission).", "Measured on Cd0.5Zn0.5S0.5Se0.5 (wurtzite, P63mc): band gap 2.43 eV (film, 300 K, optical transmission)."], "structure": {"cell": {"a": 4.041, "c": 6.775}, "sites": [["Cd", "1a", 0, 0, 0], ["Zn", "1b", "1/3", "2/3", 0.4721], ["Se", "1b", "1/3", "2/3", 0.833], ["S", "1a", 0, 0, 0.3733]], "relaxed_in": "r²SCAN", "starting_structure": "a calculated one from the Materials Project"}, "ground_state": {"method": "r²SCAN", "program": "dft", "energy_above_hull_meV_per_atom": 87, "band_gap_eV": 1.15, "magnetic_order": "none"}, "run_times": {"this_property": ["HSE06 single point (4 atoms, 196 k-points): 11 s on 16 vCPUs (AMD EPYC).", "r²SCAN+SOC single point with band energies (4 atoms, 75 k-points, with a search for the band edges over many further k-points): 6 s on 16 vCPUs (AMD EPYC).", "HSE06+SOC single point (4 atoms, 196 k-points): 50 s on 16 vCPUs (AMD EPYC).", "Together these used 18 vCPU-minutes."]}}